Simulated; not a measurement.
{"formula": "InGaSn", "space_group": "Fmmm", "property": "Mössbauer parameters", "of": {"nucleus": "119Sn"}, "method": {"name": "r²SCAN", "program": "dft", "known_error": "In our tests its isomer shifts missed 27 measured ones by 0.12 mm/s on average, and its splittings were typically a quarter off, and too large for tin(II)."}, "notes": ["The parameters are for atoms at rest. Velocities are for the γ ray of 23.87 keV. The splitting has the sign of eQVzz, for the excited level's tabulated quadrupole moment Q of −132 mb (Stone, IAEA, INDC(NDS)-0833, 2021).", "The isomer shift is against CaSnO₃ or SnO₂, from the density at the nucleus by a straight line that is fitted to the measured shifts of 27 sites. How well it ranks similar crystals hasn't been tested.", "Spin–orbit coupling is left out, which can move the gradients at and beside In and Sn. In our tests it moved some heavy elements' by next to nothing, and Bi's in Bi₂Se₃ by over half.", "The remaining notes are on the crystal's structure and ground state.", "r²SCAN puts grey tin, the reference for Sn, about 0.1 eV per atom too far below white tin, the metal (against the real difference in Mehl et al., arXiv:2010.07168). So a metal's formation energy can be about 0.1 eV too high for each Sn atom, as our fit to measured intermetallics also finds, with a wide scatter. That changes its energy above the hull only where elemental Sn is a competing phase."], "values": {"sites": {"Sn": {"isomer_shift_mm_per_s": 2.92, "quadrupole_splitting_mm_per_s": 0.21, "Vzz_1e21_V_per_m2": -2.34, "asymmetry": 0.72, "Vzz_axis": "along c (towards a neighbouring Sn)"}}}, "structure": {"cell": {"a": 5.481, "b": 10.737, "c": 9.855}, "sites": [["In", "8h", 0, 0.1479, 0], ["Ga", "8f", 0.25, 0.25, 0.25], ["Sn", "8i", 0, 0, 0.3411]], "relaxed_in": "r²SCAN", "starting_structure": "a calculated one from the Alexandria database"}, "ground_state": {"method": "r²SCAN", "program": "dft", "energy_above_hull_meV_per_atom": 130, "magnetic_order": "none"}, "notes_on_the_results": {"notes": ["At Sn, a coarser mesh of k-points changes the quadrupole splitting by 0.03 mm/s.", "By Löwdin's projections, Sn's valence shell holds 1.61 s and 2.16 p electrons, of which the p orbital along the axis of Vzz holds 0.74 electrons, and the two across it 0.71 each on average. These counts move charge from anions to cations, so they compare only between sites with like neighbours, and to about 0.03 electron. In our tests an imbalance of under 0.2 electron followed the gradient poorly. In a few test crystals an s electron was worth about +3.6 mm/s of shift, and a p electron −0.4."]}, "run_times": {"this_property": ["r²SCAN single point with electric field gradients, 2 runs (6 atoms): 8 s (1,372 k-points) and 15 s (2,700 k-points) on 16 vCPUs (AMD EPYC).", "r²SCAN single point (6 atoms, 9×9×9 k-mesh): 20 s on 4 vCPUs (AMD EPYC).", "Together these used 7.5 vCPU-minutes."]}}